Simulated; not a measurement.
{"property": "XPS core-level shifts at a defect", "host": "anatase TiO₂", "formula": "TiO2", "space_group": "I4_1/amd", "defect": "Mg on a site of Ti next to a vacancy of O", "symbol": "Mg_Ti–v_O(0)", "charge": 0, "series": ["Core-level shifts of Mg in anatase TiO₂", "Core-level shifts of the host's atoms around a guest on a site of Ti next to a vacancy of O in anatase TiO₂"], "method": "Every value is calculated by DFT, and not measured, in the plane-wave PAW program VASP 6.6.1. The cell has 162 sites, on a lattice from r²SCAN in our DFT code, with one mean-value k-point, a cutoff of 410 eV and the PAW files Mg_GW, O and Ti_sv. The start is the lowest state of this charge in an earlier search of many sites, shapes and spins, in r²SCAN and HSE06. Its relaxation is in the meta-GGA r²SCAN, as a closed shell. That state's bonds, charges and core levels are used to choose at most three atoms, within 5.5 Å of the defect. On that structure, r²SCAN, the screened hybrid HSE06 and the GGA PBEsol give each one's binding energy as the difference of two total energies (ΔSCF), without and with a whole core hole. Its electron leaves the cell, the valence electrons relax, and the atoms and the other core electrons are held. The hole has no spin, and there is no spin–orbit coupling. Such an energy holds a constant of the PAW file, so only its shift is given, from a reference in the same supercell. Our own code aligns each cell with the perfect one by its far atoms' core levels, and takes out the potential of a charged defect's images, as Kumagai and Oba's point charges (Phys. Rev. B 89, 195205) in the crystal's calculated static permittivity. Bader charges are from critic2, with the smooth valence density summed in the whole density's basins, so they can differ from all-electron ones. The warm-ups start from neutral atoms' density, which in a charged cell draws a harmless warning from VASP's mixer (BRMIX).", "definitions": "A positive shift is to a higher binding energy. It's that between two peaks of one sample, with one Fermi level, in the limit of few defects. A defect that moves the Fermi level also moves all the peaks together, which isn't counted. A charged defect's own potential is counted, with no screening by free carriers or by a nearby defect of the other sign. The initial-state part is from the Kohn–Sham core level in the ground state, and the screening part is the rest, which is negative where the electrons screen the hole better than at the reference. The final state is the one that an SCF with a closed shell reached, and there are no satellites, widths or intensities. Few atoms lie beside a dilute defect, so a shift doesn't show that its peak could be seen. A small v is a vacancy.", "lab_check": "This method missed its lab check, whose mark was a mean miss of 25%. On 36 shifts of a host's atom with one or two known bonds changed, r²SCAN's mean miss was 0.63 eV, or 56% of the measured shifts' mean size (59% in HSE06 and 52% in PBEsol). Of the 34 that were measured at 0.3 eV or more, it gave 33 the right sign and 1 almost no shift, but it gave the smaller shift of Si–H in silicon the wrong sign. All are lines of O, C, Si, Ge or As, so no metal's line was checked, and none was measured at a lone defect in a bulk crystal. They are of the same bond at a surface, at an interface or in a film, where its strain, screening and charge differ. Our shift was too large in 13 of the 14 where our defect was charged (mostly O–H), and too small in 15 of the 22 where it was neutral. On 6 shifts between two forms of a guest, mostly in heavily doped or implanted samples, r²SCAN's mean miss was 2.55 eV (89%), with every sign right. Most of that miss is from two shifts in SiO₂ between forms of opposite charge, which it made about 2.5 times too large.", "known_error": "In our tests in r²SCAN, a cell about twice as large moved 35 shifts at 16 charged defects by a mean 0.02 eV (1.5% of their mean size) and at most 0.08, and 12 shifts at 6 neutral ones by a mean 0.04 eV (6%) and at most 0.15, at a deep defect in silicon. A cutoff of 600 eV with harder PAW files for the light elements moved 20 shifts by a mean 0.01 eV (0.7%). Like atoms' core levels in the perfect cells differ by up to 0.04 eV, and mostly by under 0.01, so a shift of under 0.1 eV means little. Searching 61 defects again, with three times the random moves, found a lower state at 7 of their 183 stable charges (4%).", "notes": ["In our test on one pair of gas molecules, the frozen core of this PAW file for Mg made the Mg 2p shift 13% larger than all-electron ΔSCF's in PySCF."], "lines": [{"line": "Mg 2p", "atom": "Mg1", "which": "the defect's own Mg", "neighbours_in_r²SCAN": "5 O at 1.96 to 2.01 Å", "Bader_charge_in_r²SCAN_e": 1.68, "against": "the line of Mg_Ti(-2) in the same crystal", "shift_eV": {"r²SCAN": 0.44, "HSE06": 0.47, "PBEsol": 0.43}, "agreement_between_methods": "The three methods agree on the sign. They span 0.04 eV, or 9% of their mean size.", "parts_in_r²SCAN_eV": {"initial_state": 0.42, "screening": 0.02}, "alignment_and_images_included_in_r²SCAN_eV": 0.09, "reference_sites_in_r²SCAN": [{"neighbours": "6 O at 2.00 to 2.10 Å", "Bader_charge_e": 1.68}]}, {"line": "O 1s", "atom": "O6", "which": "the O whose bonds the defect changes most, or one of several such, which is on or near a site of its own, 2.0 Å from the nearest part of the defect", "neighbours_in_r²SCAN": "2 Ti at 1.88 Å and 1 Mg at 2.01 Å", "Bader_charge_in_r²SCAN_e": -1.2, "against": "the line of O in the perfect crystal", "shift_eV": {"r²SCAN": -0.33, "HSE06": -0.39, "PBEsol": -0.29}, "agreement_between_methods": "The three methods agree on the sign. They span 0.10 eV, or 30% of their mean size.", "parts_in_r²SCAN_eV": {"initial_state": -0.46, "screening": 0.13}, "alignment_and_images_included_in_r²SCAN_eV": -0.08, "reference_sites_in_r²SCAN": [{"neighbours": "3 Ti at 1.93 to 1.99 Å", "Bader_charge_e": -1.16}]}, {"line": "Ti 2p", "atom": "Ti8", "which": "the Ti whose bonds the defect changes most, or one of several such, which is on or near a site of its own, 2.2 Å from the nearest part of the defect", "neighbours_in_r²SCAN": "5 O at 1.77 to 2.01 Å", "Bader_charge_in_r²SCAN_e": 2.24, "against": "the line of Ti in the perfect crystal", "shift_eV": {"r²SCAN": -0.4, "HSE06": -0.47, "PBEsol": -0.38}, "agreement_between_methods": "The three methods agree on the sign. They span 0.09 eV, or 22% of their mean size.", "parts_in_r²SCAN_eV": {"initial_state": -0.58, "screening": 0.18}, "alignment_and_images_included_in_r²SCAN_eV": -0.08, "reference_sites_in_r²SCAN": [{"neighbours": "6 O at 1.93 to 1.99 Å", "Bader_charge_e": 2.33}]}], "structure_in_r²SCAN": {"shape": "One Mg lies on a 6-fold site of Ti, with 5 O at 1.96 to 2.01 Å. A 3-fold site of O is empty, 2.12 Å from the Mg.", "largest_force_eV_per_Å": 0.03, "triplet_above_the_closed_shell_at_this_structure_and_k_point_eV": 2.89, "nearest_and_most_shifted_atoms": {"columns": "atom, x, y and z (Å from the defect's middle), Bader charge (e), and initial-state shift (eV; Mg 2p, O 1s and Ti 2p) from its own site in the perfect crystal, or for one of the defect's own atoms from its reference", "rows": ["Mg1 0.000 0.002 1.062 +1.68 +0.42", "O2 1.937 -0.001 1.387 -1.19 -0.40", "O3 -1.941 -0.001 1.384 -1.19 -0.39", "O4 0.000 -1.848 0.293 -1.22 -0.05", "O5 0.001 1.859 0.305 -1.21 -0.05", "O6 -0.001 -0.001 3.071 -1.20 -0.46", "Ti7 -0.004 -2.165 -1.526 +2.24 -0.56", "Ti8 -0.003 2.167 -1.518 +2.24 -0.58", "O9 1.846 1.784 -1.876 -1.19 +0.05", "O10 -1.849 1.789 -1.876 -1.19 +0.03", "O11 -1.851 -1.792 -1.889 -1.19 +0.06", "O12 1.850 -1.803 -1.888 -1.19 +0.07", "Ti13 -1.863 0.011 3.308 +2.32 -0.23", "Ti14 1.860 -0.001 3.314 +2.32 -0.23", "O15 -0.003 1.894 -3.507 -1.18 -0.07", "O16 -0.001 -1.919 -3.520 -1.18 -0.05", "O17 -0.007 -3.886 -1.139 -1.12 +0.52", "O18 0.001 3.891 -1.139 -1.13 +0.51"]}, "references": {"Mg_Ti(-2)": "One Mg lies on a 6-fold site of Ti, with 6 O at 2.00 to 2.10 Å."}, "primitive_cell_Å": ["-3.7775 0.0000 0.0000", "0.0000 -3.7775 0.0000", "1.8888 1.8888 4.7904"], "supercell_matrix": [[2, -1, 2], [1, -2, -2], [4, 1, 1]], "nearest_image_Å": 12.8}, "run_times": ["r²SCAN relaxation in VASP, with core levels and a triplet's single point, 2 runs (161 to 162 atoms): 1,172 to 1,789 s each on 16 vCPUs (AMD EPYC).", "r²SCAN relaxation of the perfect cell in VASP, with core levels and Bader charges (162 atoms): 393 s on 16 vCPUs (AMD EPYC).", "r²SCAN single point in VASP, and its Bader charges in critic2, 3 runs (161 to 162 atoms): 346 to 411 s each on 16 vCPUs (AMD EPYC).", "r²SCAN single points without a core hole and with each, in VASP, from a semilocal warm-up, 4 runs (161 to 162 atoms): 614 to 2,949 s each on 16 vCPUs (AMD EPYC, Intel Xeon).", "HSE06 single point without a core hole, in VASP, from a semilocal warm-up, 3 runs (161 to 162 atoms): 1,443 to 2,397 s each on 16 vCPUs (AMD EPYC, Intel Xeon).", "HSE06 single point with a core hole, in VASP, from a semilocal warm-up, 6 runs (161 to 162 atoms): 1,610 to 3,602 s each on 16 vCPUs (AMD EPYC, Intel Xeon).", "PBEsol single points without a core hole and with each, in VASP, from a semilocal warm-up, 4 runs (161 to 162 atoms): 324 to 1,273 s each on 16 vCPUs (AMD EPYC).", "PBEsol single point without a core hole, in VASP, from a semilocal warm-up (162 atoms): 159 s on 16 vCPUs (AMD EPYC)."]}